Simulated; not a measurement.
{"formula": "ZnMnSiO4", "space_group": "Cmcm", "property": "effective masses", "method": {"name": "r²SCAN+U without spin–orbit coupling or phonons, as the bare bands' conductivity masses, averaged over each edge's carriers at 300 K", "program": "The DFT code and BoltzTraP2 26.3.1", "known_error": "We have no test on magnets, whose masses depend strongly on the functional and the U."}, "notes": ["A carrier's mass is the harmonic mean over directions.", "The distance to the next band is the least at one k-point, among the states within 0.1 eV of the edge.", "The moments are held in their order, which a real crystal may have lost at 300 K. Another order, even of nearly the same energy, can halve or double a heavy mass.", "These masses can depend strongly on the U, and with the same U two codes differed by a quarter in one of our tests. Real carriers in such a crystal may hop as small polarons, which are left out.", "Coordinates of k are in the reciprocal axes of the conventional cell.", "The remaining notes are on the crystal's structure and ground state.", "In our tests on oxides of divalent Mn or Ni, the gap in r²SCAN with a U was mostly too narrow, by up to 1.8 eV.", "r²SCAN+U can choose the wrong magnetic order, or give one to a crystal that really has none."], "values": {"electron_mass_mₑ": 0.38, "electron_masses_by_direction_mₑ": {"along c": 0.32, "along b": 0.4, "along a": 0.43}, "electron_density_of_states_mass_mₑ": 0.38, "effective_density_of_conduction_states_at_300_K_per_cm3": 5.8e+18, "conduction_bottom_at": "Γ", "distance_to_the_next_conduction_band_of_its_spin_eV": 2.6, "hole_mass_mₑ": 2.0, "hole_masses_by_direction_mₑ": {"along a": 0.87, "along c": 2.9, "along b": 39}, "hole_density_of_states_mass_mₑ": 3.7, "effective_density_of_valence_states_at_300_K_per_cm3": 1.8e+20, "valence_top_at": "zone-boundary point k = (0, 1, 0)", "distance_to_the_next_valence_band_of_its_spin_eV": 0.19}, "structure": {"cell": {"a": 5.738, "b": 8.728, "c": 6.126}, "sites": [["Zn", "4c", 0, 0.3364, 0.25], ["Mn", "4a", 0, 0, 0], ["Si", "4c", 0, 0.6446, 0.25], ["O", "8f", 0, 0.2467, 0.5349], ["O", "8g", 0.2237, 0.5247, 0.25]], "relaxed_in": "r²SCAN+U (U = 1.7 eV on Mn)", "starting_structure": "a calculated one from the Alexandria database"}, "ground_state": {"method": "r²SCAN+U", "program": "dft", "energy_above_hull_meV_per_atom": 28, "magnetic_order": "antiferromagnetic"}, "run_times": {"this_property": ["r²SCAN+U single point with band energies, 5 runs (14 atoms, 294 k-points, spin-polarised): from 19 s (bands at 101 k-points) to 30 s (bands at 320 k-points) on 16 vCPUs (AMD EPYC), summing to 1.9 min.", "BoltzTraP2, band interpolation and Boltzmann transport (14 atoms, 6 bands, 614 irreducible k-points): 8 s on 4 vCPUs (Intel Xeon).", "Together these used 31 vCPU-minutes."]}}